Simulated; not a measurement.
{"formula": "LuCuOS", "space_group": "P4/nmm", "property": "electric field gradients and quadrupole couplings", "method": {"name": "r²SCAN", "program": "dft", "known_error": "In our tests on 74 crystals, 83 quadrupole couplings of various elements lay typically 10% from the measured ones, and within 25% four times in five, though small ones can be far off."}, "notes": ["The gradients are for atoms at rest. Vzz is the tensor's principal value of largest size. A coupling is the size of eQVzz/h, for the isotope's tabulated quadrupole moment Q (Stone, IAEA, INDC(NDS)-0833, 2021).", "Spin–orbit coupling is left out, which can move the gradients at and beside Lu. In our tests it moved some heavy elements' by next to nothing, and Bi's in Bi₂Se₃ by over half.", "The remaining notes are on the crystal's structure and ground state.", "r²SCAN puts Cu's and Ag's filled d levels too high, so such a compound's gap is typically 0.6 to 1.1 eV too narrow, and can close."], "values": {"sites": {"Lu": {"Vzz_1e21_V_per_m2": 18.5, "asymmetry": 0.0, "isotope": "175Lu", "quadrupole_coupling_size_MHz": 1564, "highest_NQR_line_MHz": 335}, "Cu": {"Vzz_1e21_V_per_m2": -0.38, "asymmetry": 0.0, "Vzz_axis": "along c", "isotope": "63Cu", "quadrupole_coupling_size_MHz": 2.03, "highest_NQR_line_MHz": 1.01}, "O": {"Vzz_1e21_V_per_m2": 1.3, "asymmetry": 0.0, "isotope": "17O", "quadrupole_coupling_size_MHz": 0.804, "highest_NQR_line_MHz": 0.241}, "S": {"Vzz_1e21_V_per_m2": -0.066, "asymmetry": 0.0, "isotope": "33S", "quadrupole_coupling_size_MHz": 0.111, "highest_NQR_line_MHz": 0.055}}}, "structure": {"origin_choice": 2, "cell": {"a": 3.743, "c": 8.31}, "sites": [["Lu", "2c", 0.25, 0.25, 0.3662], ["Cu", "2a", 0.75, 0.25, 0], ["O", "2b", 0.75, 0.25, 0.5], ["S", "2c", 0.25, 0.25, 0.8208]], "relaxed_in": "r²SCAN", "starting_structure": "a calculated one from the Open Quantum Materials Database"}, "ground_state": {"method": "r²SCAN", "program": "dft", "energy_above_hull_meV_per_atom": 61, "magnetic_order": "none"}, "notes_on_the_results": {"notes": ["By Löwdin's projections, Cu's d orbitals hold 9.82 electrons, and dxy + dx²−y² − (dxz + dyz)/2 − dz² is 0.00, with z along the axis of Vzz. These counts move charge from anions to cations, so they compare only between sites with like neighbours, and to about 0.03 electron. A positive imbalance makes Vzz more positive, but uneven p orbitals, which aren't counted, often outweigh it."]}, "run_times": {"this_property": ["r²SCAN single point with electric field gradients (8 atoms, 294 k-points): 13 s on 4 vCPUs (Intel Xeon).", "r²SCAN single point (8 atoms, 294 k-points): 17 s on 4 vCPUs (Intel Xeon).", "Together these used 2.0 vCPU-minutes."]}}